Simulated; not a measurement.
{"conductor": "Ru (hcp)", "space_group": "P6_3/mmc (194)", "shape": "a free-standing (0001) film", "atoms_in_the_bare_cut's_repeat": "Ru3", "cover_on_the_upper_face": "O", "nominal_thickness_nm_at_r²SCAN's_lattice": 0.64, "series": ["The (0001) films of Ru (hcp), with O on the upper face", "Covers on the 0.64 nm (0001) film of Ru (hcp)"], "about": "The ballistic conductance counts the channels that are open along the current, with the atoms at rest. It's the most that this perfect periodic structure could pass, with ideal contacts, and isn't a resistivity: a real line conducts far less once it's longer than a mean free path, and roughness can scatter its surface's states most.", "method": "Plane-wave PAW DFT in VASP, in r²SCAN, PBEsol and RPBE, at 450 eV, with the datasets O and Ru_pv, about 13 Å of vacuum and no dipole correction. The structure is r²SCAN's, and in PBEsol and RPBE it's scaled evenly to that method's own bulk volume, without being relaxed again. The self-consistent run, which gives the work function, has a Gaussian smearing of 0.06 eV, and k-points that span 60 Å or more. In its fixed potential we took the bands and their slopes at 1498 k-points in r²SCAN, on a mesh that is 3 times as fine near the Fermi level. Our own script then continued each level linearly across its cell of that mesh, found the chemical potential at 300 K, and averaged the number of open channels over the electrons' energies. The bulk's values are calculated likewise, along the same direction. The nominal thickness is that of a layer that holds the conductor's atoms at the bulk's mean volume for an atom. The adsorption energy is over the bare film and half of a molecule of O2, at 0 K and with no zero-point energy, so a negative one binds. 1 fΩ m² is 10⁻¹⁵ Ω m², and one quantum is 77.5 µS.", "structure_found_by": "It's a flat cut through the crystal. It keeps r²SCAN's bulk lattice along its plane, in the shortest repeat. PBEsol relaxed all its atoms, both as cut and from a shaken start with no symmetry. The shaken one ended no lower, to within 4 meV, so r²SCAN then relaxed the other. Longer repeats and other packings weren't searched, so it needn't be the lowest form, and a real film might reconstruct or break up. One O atom in each 2 of those repeats was then set on the upper face at 6 places in turn, and the whole film was shaken and relaxed in PBEsol. Those ended up to 0.36 eV apart, and r²SCAN relaxed the lowest, in any symmetry that it nearly had and that cost it no energy. Other coverages, other orders and starts beneath the face weren't tried. The cover has one atom in every 2 repeats of the bare film, or 7.9 per nm². It's perfectly ordered, so it changes the bands but scatters nothing. Its atoms lie 2.7 Å apart, in rows that are 4.7 Å apart and run at 60° to [11-20] and 30° to [1-100]. r²SCAN's relaxation has 0.1 eV of smearing, and k-points that span 40 Å or more. With those it also tried a start with parallel moments and one with mixed signs. No moment of 0.1 μB stayed that lowers the cell by 3 meV, so the final runs start with no spin.", "tests": "Our sums gave free electrons' exact conductance within 1% in one, two and three dimensions, but they can miscount at a node or a small gap, usually upwards, unless the mesh there is very fine. Several metals' bulk conductances are within about 1% of those that a second code, our DFT code, gave by another method, and CoSi's and CuAl2's within 3%. A finer mesh moved most tested bulks' by at most about 1%. In seven films, of Cu, Ru, Mo, NiAl, MoP, CoSi and NbAs, a cutoff of 600 eV, 5 Å more vacuum, denser k-points or a finer mesh for the bands moved r²SCAN's conductance by at most 1.1%, its excess energy by 0.4% and its work function by 0.03 eV (0.7%). ", "lab_check": "The conductance hasn't been checked against measurements. The work functions missed our check, on 24 clean faces of ten elements, in films of 1.5 nm or more, against Derry, Kern and Worth's recommended values (as arXiv:1902.07811 quotes them). On average r²SCAN's were 0.28 eV (5.9%) off, PBEsol's 0.20 eV (4.2%) and RPBE's 0.41 eV (8.7%), mostly too low, where our mark was 5%. Their changes between faces were 38 to 43% off, against a mark of 35%, though about 89% had the right sign.", "results": {"r²SCAN": {"ballistic_conductance_along": {"[11-20]": {"in_quanta_of_2e2_over_h_per_nm_of_width": 9.96, "per_area_of_the_cross_section_per_fOhm_m2": 1.21, "the_bulk's_per_fOhm_m2": 1.46, "over_the_bulk's": 0.827, "over_the_bare_film's": 0.734, "quanta_with_the_chemical_potential_shifted_by_eV": {"-0.2": 9.51, "-0.1": 10.1, "+0.1": 10.5, "+0.2": 9.43}, "conductivity_over_the_bulk's_if_all_states_had_one_lifetime": 0.491}, "[1-100]": {"in_quanta_of_2e2_over_h_per_nm_of_width": 10.8, "per_area_of_the_cross_section_per_fOhm_m2": 1.3, "the_bulk's_per_fOhm_m2": 1.41, "over_the_bulk's": 0.928, "over_the_bare_film's": 0.814, "quanta_with_the_chemical_potential_shifted_by_eV": {"-0.2": 11.2, "-0.1": 11.2, "+0.1": 11.3, "+0.2": 10.3}, "conductivity_over_the_bulk's_if_all_states_had_one_lifetime": 0.596}}, "density_of_states_at_the_chemical_potential_per_eV_and_atom_of_the_conductor": 0.944, "the_bulk's_density_of_states": 0.771, "mean_of_the_two_faces'_work_functions_eV": 5.32, "adsorption_energy_eV_per_atom": -2.7}, "PBEsol": {"lengths_scaled_by": 0.9942, "ballistic_conductance_along": {"[11-20]": {"in_quanta_of_2e2_over_h_per_nm_of_width": 10.2, "per_area_of_the_cross_section_per_fOhm_m2": 1.24, "the_bulk's_per_fOhm_m2": 1.47, "over_the_bulk's": 0.845, "over_the_bare_film's": 0.746, "quanta_with_the_chemical_potential_shifted_by_eV": {"-0.2": 9.6, "-0.1": 10.1, "+0.1": 10.7, "+0.2": 9.43}, "conductivity_over_the_bulk's_if_all_states_had_one_lifetime": 0.495}, "[1-100]": {"in_quanta_of_2e2_over_h_per_nm_of_width": 11.0, "per_area_of_the_cross_section_per_fOhm_m2": 1.35, "the_bulk's_per_fOhm_m2": 1.42, "over_the_bulk's": 0.949, "over_the_bare_film's": 0.826, "quanta_with_the_chemical_potential_shifted_by_eV": {"-0.2": 11.3, "-0.1": 11.3, "+0.1": 11.4, "+0.2": 10.3}, "conductivity_over_the_bulk's_if_all_states_had_one_lifetime": 0.602}}, "density_of_states_at_the_chemical_potential_per_eV_and_atom_of_the_conductor": 1.01, "the_bulk's_density_of_states": 0.777, "mean_of_the_two_faces'_work_functions_eV": 5.35, "adsorption_energy_eV_per_atom": -2.77}, "RPBE": {"lengths_scaled_by": 1.0099, "ballistic_conductance_along": {"[11-20]": {"in_quanta_of_2e2_over_h_per_nm_of_width": 10.1, "per_area_of_the_cross_section_per_fOhm_m2": 1.21, "the_bulk's_per_fOhm_m2": 1.43, "over_the_bulk's": 0.842, "over_the_bare_film's": 0.748, "quanta_with_the_chemical_potential_shifted_by_eV": {"-0.2": 9.53, "-0.1": 10.1, "+0.1": 10.5, "+0.2": 9.3}, "conductivity_over_the_bulk's_if_all_states_had_one_lifetime": 0.497}, "[1-100]": {"in_quanta_of_2e2_over_h_per_nm_of_width": 10.9, "per_area_of_the_cross_section_per_fOhm_m2": 1.31, "the_bulk's_per_fOhm_m2": 1.38, "over_the_bulk's": 0.945, "over_the_bare_film's": 0.83, "quanta_with_the_chemical_potential_shifted_by_eV": {"-0.2": 11.2, "-0.1": 11.2, "+0.1": 11.2, "+0.2": 10.2}, "conductivity_over_the_bulk's_if_all_states_had_one_lifetime": 0.599}}, "density_of_states_at_the_chemical_potential_per_eV_and_atom_of_the_conductor": 1.07, "the_bulk's_density_of_states": 0.845, "mean_of_the_two_faces'_work_functions_eV": 5.11, "adsorption_energy_eV_per_atom": -2.24}}, "agreement_on_the_conductance_per_area": {"[11-20]": {"range_across_methods_as_percent_of_their_mean": 3, "it_is": "below the bulk's in every method"}, "[1-100]": {"range_across_methods_as_percent_of_their_mean": 3, "it_is": "below the bulk's in every method"}}, "inside_the_film": {"about": "In r²SCAN. The shares of the conductance along [11-20] weigh each state by its projections on the atoms' spheres, which favour d orbitals.", "layers": 3, "spacings_of_the_top_layers_in_the_bulk_and_here_A": [[2.132, 2.119], [2.132, 2.066]], "the_cover": {"atoms_per_nm2": 7.9, "height_over_the_conductor's_highest_atom_A": 1.17, "bonds_within_1.25_times_its_shortest_A": {"Ru": [1.98, 2.0, 2.0]}, "percent_of_the_conductance": 1.9}, "percent_of_the_conductance_by_layer_from_the_top": [["Ru2", 32.9], ["Ru2", 28.9], ["Ru2", 36.4]]}, "structure_in_r²SCAN": {"repeat_A": [[4.063, 2.3458, 0.0], [-1.3543, 2.3458, 0.0]], "currents'_directions": {"[11-20]": [1.0, 0.0, 0.0], "[1-100]": [0.0, -1.0, 0.0]}, "atoms_A": [["Ru", 1.381, 0.8, 7.519], ["Ru", 2.725, 1.576, 9.6], ["Ru", 1.316, 0.762, 11.704], ["Ru", 2.714, 3.134, 7.567], ["Ru", 4.064, 3.913, 9.618], ["Ru", 2.771, 3.166, 11.751], ["O", 2.674, 1.546, 12.92]]}, "run_times": ["r²SCAN relaxation of a bulk crystal, in VASP, 2 runs (2 atoms): 24 to 67 s each on 16 vCPUs (AMD EPYC).", "r²SCAN bands of a bulk crystal, in VASP (2 atoms): 178 s on 16 vCPUs (AMD EPYC).", "PBEsol relaxation of a bulk crystal, in VASP, 2 runs (2 atoms): 9 to 29 s each on 16 vCPUs (AMD EPYC).", "PBEsol bands of a bulk crystal, in VASP (2 atoms): 74 s on 16 vCPUs (AMD EPYC).", "RPBE relaxation of a bulk crystal, in VASP, 2 runs (2 atoms): 18 to 44 s each on 16 vCPUs (AMD EPYC, Intel Xeon).", "RPBE bands of a bulk crystal, in VASP (2 atoms): 67 s on 16 vCPUs (AMD EPYC).", "PBEsol relaxation of a film, in VASP, 9 runs (3 to 7 atoms): 26 to 687 s each on 16 vCPUs (AMD EPYC, Intel Xeon).", "r²SCAN relaxation of a film, in VASP, 2 runs (3 to 7 atoms): 100 to 492 s each on 16 vCPUs (AMD EPYC).", "r²SCAN single point of a film, in VASP, 5 runs (3 to 7 atoms): 81 to 428 s each on 16 vCPUs (AMD EPYC, Intel Xeon).", "r²SCAN bands of a film, in VASP, 2 runs (3 to 7 atoms): 605 to 4,064 s each on 16 vCPUs (AMD EPYC).", "r²SCAN single point of a bulk crystal, in VASP (2 atoms): 41 s on 16 vCPUs (AMD EPYC).", "PBEsol bands of a film, in VASP, 2 runs (3 to 7 atoms): 236 to 1,055 s each on 16 vCPUs (AMD EPYC).", "PBEsol single point of a bulk crystal, in VASP (2 atoms): 17 s on 16 vCPUs (AMD EPYC).", "RPBE bands of a film, in VASP, 2 runs (3 to 7 atoms): 263 to 2,190 s each on 16 vCPUs (AMD EPYC).", "RPBE single point of a bulk crystal, in VASP (2 atoms): 25 s on 16 vCPUs (Intel Xeon).", "PBEsol relaxation of a film, in VASP, which ended unfinished (7 atoms): 1,137 s on 16 vCPUs (AMD EPYC).", "r²SCAN relaxation of a molecule, in VASP, 2 runs (2 atoms): 24 to 63 s each on 16 vCPUs (AMD EPYC).", "r²SCAN single point of a molecule, in VASP (2 atoms): 34 s on 16 vCPUs (AMD EPYC).", "PBEsol single point of a film, in VASP (3 atoms): 111 s on 16 vCPUs (AMD EPYC).", "PBEsol relaxation of a molecule, in VASP, 2 runs (2 atoms): 14 to 30 s each on 16 vCPUs (AMD EPYC).", "PBEsol single point of a molecule, in VASP (2 atoms): 14 s on 16 vCPUs (AMD EPYC).", "RPBE single point of a film, in VASP (3 atoms): 42 s on 16 vCPUs (AMD EPYC).", "RPBE relaxation of a molecule, in VASP, 2 runs (2 atoms): 17 to 28 s each on 16 vCPUs (AMD EPYC).", "RPBE single point of a molecule, in VASP (2 atoms): 13 s on 16 vCPUs (AMD EPYC)."]}